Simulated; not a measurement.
{"formula": "TlLuTe2", "space_group": "R-3m", "property": "point defect", "of": {"defect": "Te vacancy"}, "method": {"name": "r²SCAN+rVV10 supercell at one k-point, searched from several starting structures in PBEsol, corrected for its size, and set against HSE06's band edges", "program": "VASP 6.6.1, with our DFT code for the band edges and the permittivity, and pydefect 0.10.1 for the correction", "known_error": "Seven anion vacancies' levels were 0.6 eV from measured ones on average; formation energies were 0.5 eV off for Schottky and Frenkel pairs, nearly all in halides, and a like calculation of neutral oxygen vacancies was 0.8 eV off."}, "notes": ["Charges from +2 to 0 were calculated, in a supercell of 48 atoms whose images lie 12.1 Å apart. There, at one mean-value k-point, away from Γ, VASP relaxed seven defect structures with PBEsol, and then, with r²SCAN+rVV10, the best at each charge that the defect held. A relaxation stops, often at its first step in the second functional, once it is predicted to gain under 4 meV more in the first or 8 meV in the second, and that gain is counted. One that runs out of steps may have up to 50 meV left. The size correction (after Kumagai and Oba) uses a static permittivity of 19 to 23 by axis.", "The remaining notes are on the crystal's structure and ground state.", "Without spin–orbit coupling, a narrow gap in r²SCAN+rVV10 of a compound of Sb, Te, Hg or Tl can be too wide as well as too narrow.", "With spin–orbit coupling a gap in r²SCAN+rVV10 is usually too narrow, so it needn't be nearer the real one than the gap without."], "caution": "Some of these results are doubtful; see the notes after them.", "structure": {"cell": {"a": 4.336, "c": 24.289}, "sites": [["Tl", "3a", 0, 0, 0], ["Lu", "3b", 0, 0, 0.5], ["Te", "6c", 0, 0, 0.2369]], "relaxed_in": "r²SCAN+rVV10", "starting_structure": "a calculated one from the Materials Project"}, "values": {"host_band_gap_eV": 0.96, "stable_charges": [2, 1, 0], "further_charges_may_be_stable": true, "transition_levels": [{"charges": "+2/+1", "above_valence_band_eV": 0.01, "below_conduction_band_eV": 0.95}, {"charges": "+1/0", "above_valence_band_eV": 0.27, "below_conduction_band_eV": 0.69}], "formation_energy_with_fermi_level_at_valence_band_top_eV": {"+2": 2.22, "+1": 2.23, "0": 2.5}, "formation_energy_with_fermi_level_in_mid_gap_eV": 2.5, "growth_for_these_energies": {"favours_the_defect": "most", "chemical_potentials_from_elements_at_0_K_eV": {"Te": -1.49}, "in_equilibrium_with": ["elemental Tl", "solid Lu₂Te₃ from the Materials Project"]}, "opposite_growth": {"chemical_potentials_from_elements_at_0_K_eV": {"Te": 0.0}, "in_equilibrium_with": ["elemental Te"], "adds_to_formation_energy_eV": 1.49}, "unpaired_electrons": {"+2": 0, "+1": 1, "0": 0}, "capture_of_a_carrier": {"charge_before": 1, "captures": "electron", "zero_phonon_line_eV": 0.69, "relaxation_energy_eV": 0.32, "mean_phonon_energy_meV": 7, "huang_rhys_factor": 48.1, "classical_barrier_to_nonradiative_capture_eV": 0.11, "emission_peak_if_radiative_eV": 0.38, "emission_width_at_300_K_eV": 0.3}}, "ground_state": {"method": "r²SCAN+rVV10", "program": "our DFT code", "energy_above_hull_meV_per_atom": 0, "magnetic_order": "none"}, "notes_on_the_results": {"notes": ["Aligned by the mean electrostatic potential, HSE06's valence-band top lies 0.07 eV below r²SCAN+rVV10's, and its conduction-band bottom 0.16 eV above r²SCAN+rVV10's, whose gap is 0.73 eV with the supercell's settings. These values leave out spin–orbit coupling, which narrows the ground state's gap by 0.14 eV. Unless it is said below, a deep level stays put while those edges move, so its depth changes by that edge's shift.", "At a charge of +2, its 3 nearest Lu (at first 3.03 Å away) move about 0.3 Å outwards, and its 3 nearest Tl (at first 3.43 Å away) move about 0.1 Å outwards. At a charge of +1, with one unpaired electron and 73% of the atoms' spin on three Lu and three Tl, its 3 nearest Lu (at first 3.03 Å away) move about 0.15 Å outwards, and its 3 nearest Tl (at first 3.43 Å away) move about 0.15 Å inwards. At a charge of 0, its 3 nearest Lu (at first 3.03 Å away) move about 0.05 Å outwards, and its 3 nearest Tl (at first 3.43 Å away) move about 0.5 Å inwards.", "At a charge of +1 the defect can capture an electron from the conduction-band bottom, which frees 0.69 eV. The atoms then move, by 9.2 amu^½ Å in mass-weighted distance, and give 0.32 eV to phonons, so the emission peaks at 0.38 eV. Of that relaxation, 0.10 eV is the correction for the cell's size, mostly for the ions' polarisation beyond it. The motion and its forces are only those within the cell. By the forces that set off that motion, the phonons' mean energy is 7 meV, and so the Huang–Rhys factor is 48. That makes the band 0.11 eV wide at half its height in the cold, and 0.30 eV at 300 K. The two states' parabolas cross 0.11 eV up, which is the classical barrier to capture without light. Any error in HSE06's gap passes into these energies. Stiff modes rule the phonons' mean energy, so the Huang–Rhys factor is a lower bound. In our tests in GaN, this method's emission peaks were 0.15 to 0.9 eV too low.", "No run was made at a negative charge, since the search stops where PBEsol shows no level of the defect's own for more electrons, so such a state isn't ruled out. That near the valence-band top, and at so high a charge, (+2/+1) may not lie in the gap at all, given the error of the correction for the cell's size.", "With the Fermi level at the conduction-band bottom, Tl on Te's site and a distant vacancy of Tl together cost 2.3 eV less, so there this vacancy may turn into such a pair.", "The level (+2/+1) lies inside r²SCAN's own valence band, and would leave the gap if it moved with that edge to HSE06's."]}, "run_times": {"this_property": ["Our DFT code, r²SCAN single point, 2 runs (4 atoms): 6 s (81 k-points) and 7 s (338 k-points) on 4 vCPUs.", "Our DFT code, r²SCAN single point with band energies, 2 runs (4 atoms, 196 k-points): 7 s (bands at 14 k-points) and 10 s (bands at 99 k-points) on 4 vCPUs.", "Our DFT code, HSE06 single point with band energies (4 atoms, 108 k-points, bands at 3 k-points): 43 s on 16 vCPUs (Intel Xeon).", "Our DFT code, r²SCAN single point with band energies (4 atoms, 196 k-points, bands at 4 k-points): 11 s on 4 vCPUs (Intel Xeon).", "Our DFT code, r²SCAN DFPT Γ-point phonons, permittivity and Born charges with their ground state (4 atoms, 108 k-points, 256-point k-mesh for the density and further k-points of its own for the field's response): 3.2 min on 4 vCPUs (Intel Xeon).", "pydefect, finite-size charge corrections, 7 runs: 2 to 3 s each on 4 vCPUs (AMD EPYC), summing to 17 s.", "Its runs, timed or not, include those on the perfect crystal, and any on an element, but not those behind its hull of competing phases."]}}